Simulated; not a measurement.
{"formula": "YRhNpO6", "space_group": "P-31c", "property": "band gap", "method": {"name": "HSE06, without phonons or spin–orbit coupling", "program": "dft", "known_error": "We have no test on such magnets, and in our tests on four magnetic dioxides of actinides HSE06 missed the measured gap by 0.3 eV on average."}, "notes": ["The least direct gap is taken within one spin.", "HSE06's band edges were sought on its k-mesh, at points where the ground state's bands lie at or near their edges, and where its own levels pointed to a narrower gap. So a place that symmetry doesn't fix is usually taken from those bands, and is only rough.", "Spin–orbit coupling, which is left out, splits a partly filled f shell, and may change this gap markedly.", "Coordinates of k are in the reciprocal axes of the conventional cell.", "The remaining notes are on the crystal's structure and ground state.", "A partly filled 5f shell has several states in r²SCAN, and a calculation can end in one that is up to 0.1 eV per atom above the lowest, with another gap and another ranking of the magnetic orders.", "The ground state's moments on neptunium are the spins alone, without the orbital moments that spin–orbit coupling brings. The real moments on neptunium, and their order, may be quite different, or they may vanish.", "r²SCAN puts the filled 5f levels of neptunium too high and the empty ones too low, so the real gap may be much wider than r²SCAN's, as it was by 1.5 to 2 eV in our tests of three dioxides.", "r²SCAN can choose the wrong magnetic order, or give one to a crystal that really has none."], "caution": "The crystal's structure or ground state is in some doubt; see the notes after the results.", "structure": {"cell": {"a": 5.222, "c": 10.123}, "sites": [["Y", "2b", 0, 0, 0], ["Rh", "2c", "1/3", "2/3", 0.25], ["Np", "2d", "2/3", "1/3", 0.25], ["O", "12i", 0.0077, 0.3504, 0.1367]], "relaxed_in": "r²SCAN", "starting_structure": "a calculated one from the Alexandria database"}, "values": {"band_gap_eV": 2.76, "gap_type": "indirect", "valence_top_at": "Γ", "conduction_bottom_at": "M", "least_direct_gap_eV": 2.89, "least_direct_gap_at": "near k = (0.21, 0.21, 0.49)", "band_gap_with_spin_orbit_eV": null}, "ground_state": {"method": "r²SCAN", "program": "dft", "energy_above_hull_meV_per_atom": 18, "band_gap_eV": 1.53, "band_gap_with_spin_orbit_eV": 1.41, "magnetic_order": "ferromagnetic", "kind_of_order_is_decided_in_this_method": false}, "notes_on_the_results": {"notes": ["Both edges belong to the majority spin.", "HSE06 with spin–orbit coupling isn't set up here for magnets. The change that the coupling makes in r²SCAN would leave a gap of 2.64 eV, but what it does to this partly filled shell there needn't hold in HSE06.", "The remaining notes are on the crystal's structure and ground state.", "The magnetic order is undecided, since the lowest states are too close to rank with confidence."]}, "run_times": {"this_property": ["HSE06 single point with band energies, 2 runs (18 atoms, 32 k-points, bands at 2 k-points, spin-polarised): 2.1 to 2.8 min each on 16 vCPUs (Intel Xeon).", "PBEsol+U single point, 2 runs (18 atoms, 12 k-points, spin-polarised): 7 to 8 s each on 4 vCPUs (AMD EPYC).", "PBEsol+U search for the lowest filling of the orbitals (18 atoms, 12 k-points, spin-polarised, light settings): 1.7 min on 4 vCPUs (AMD EPYC).", "Together these used 87 vCPU-minutes."]}}